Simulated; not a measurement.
{"formula": "CdInSbTe", "space_group": "R3m", "property": "Seebeck coefficient against doping and temperature", "of": {"carriers": "holes"}, "method": {"name": "Boltzmann equation at a constant relaxation time, on HSE06's bands with spin–orbit coupling, as our own script fitted them to its levels and r²SCAN's", "program": "The DFT code and BoltzTraP2 26.3.1", "known_error": "In our tests on 16 doped crystals with gaps under 1 eV in r²SCAN, it missed 66 measured coefficients by 20 μV/K in the median, and nine in ten by under 70."}, "notes": ["BoltzTraP2 interpolated the bands from 142 k-points that symmetry leaves distinct, and misses further points near the edges by about 1 meV.", "The undoped values hang on the gap, and the coefficient above all on the assumption that electrons and holes have the same relaxation time. At 300 and 600 K they hold only for a perfect crystal, since a real one's defects can outnumber so few carriers. At 300 K the coefficient can be tens of μV/K off, since the sums count no state over 18 kT from the Fermi level.", "Each mass is that of one parabolic band with as many holes and the same conductivity or Seebeck coefficient. Those are of the holes alone, and count the undoped crystal's own among them.", "The values without an axis are for grains of all orientations side by side.", "While one sign of carrier conducts, the coefficient depends on how the relaxation time changes with energy, and not on its length. The second set of values has scattering in proportion to the density of states, which in doped crystals missed measurements by more, nearly always falling short, and sometimes had the wrong sign.", "Doping only moves the Fermi level in the static crystal's bands, which is crude at 10²¹ per cm³. Phonon drag and polarons are left out, and whether the crystal can be so doped or so heated isn't calculated.", "The remaining notes are on the crystal's structure and ground state.", "The ground state's two gaps alone don't show whether spin–orbit coupling has inverted the bands.", "Without spin–orbit coupling, a narrow gap in r²SCAN+rVV10 of a compound of Sb, Te, Hg or Tl can be too wide as well as too narrow.", "With spin–orbit coupling a gap in r²SCAN+rVV10 is usually too narrow, unless the bands are inverted, so it needn't be nearer the real one than the gap without."], "caution": "Some of these results are doubtful; see the notes after them.", "structure": {"cell": {"a": 4.605, "c": 22.666}, "sites": [["Cd", "3a", 0, 0, 0], ["In", "3a", 0, 0, 0.4961], ["Sb", "3a", 0, 0, 0.123], ["Te", "3a", 0, 0, 0.6217]], "relaxed_in": "r²SCAN+rVV10", "starting_structure": "a calculated one, made by putting other elements into a structure from the Materials Project or the Crystallography Open Database and relaxing it with the learned potential PET-OMat"}, "values": {"net_doping_per_cm3": [1e+18, 1e+19, 1e+20, 1e+21], "seebeck_coefficient_microvolt_per_K": {"300 K": [327, 166, 79, null], "600 K": [473, 288, 141, 46], "900 K": [298, 359, 190, 70]}, "seebeck_coefficient_with_scattering_by_density_of_states_microvolt_per_K": {"300 K": [229, 70, 33, null], "600 K": [320, 173, 64, 11], "900 K": [-322, 184, 99, 20]}, "seebeck_coefficient_by_axis_microvolt_per_K": {"a": {"300 K": [321, 158, 75, null], "600 K": [463, 279, 137, 43], "900 K": [307, 352, 186, 67]}, "c": {"300 K": [401, 230, 94, null], "600 K": [528, 338, 160, 53], "900 K": [259, 391, 208, 81]}}, "conductivity_over_relaxation_time_1e18_per_ohm_m_s": {"300 K": [0.12, 0.94, 6.6, null], "600 K": [0.08, 0.76, 6.3, 43], "900 K": [0.093, 0.66, 5.9, 42]}, "conductivity_over_relaxation_time_by_axis_1e18_per_ohm_m_s": {"a": {"300 K": [0.16, 1.3, 8.0, null], "600 K": [0.1, 0.96, 7.6, 49], "900 K": [0.11, 0.8, 7.0, 48]}, "c": {"300 K": [0.029, 0.31, 4.0, null], "600 K": [0.035, 0.36, 3.8, 31], "900 K": [0.055, 0.36, 3.7, 30]}}, "undoped_seebeck_coefficient_microvolt_per_K": {"300 K": -596, "600 K": -339, "900 K": -231}, "undoped_seebeck_coefficient_with_scattering_by_density_of_states_microvolt_per_K": {"300 K": -920, "600 K": -468, "900 K": -308}, "undoped_seebeck_coefficient_by_axis_microvolt_per_K": {"a": {"300 K": -517, "600 K": -317, "900 K": -222}, "c": {"300 K": -866, "600 K": -412, "900 K": -260}}, "undoped_conductivity_over_relaxation_time_1e18_per_ohm_m_s": {"300 K": 1.5e-05, "600 K": 0.0097, "900 K": 0.11}, "undoped_conductivity_over_relaxation_time_by_axis_1e18_per_ohm_m_s": {"a": {"300 K": 1.8e-05, "600 K": 0.011, "900 K": 0.12}, "c": {"300 K": 1e-05, "600 K": 0.0069, "900 K": 0.078}}, "undoped_carriers_of_each_sign_per_cm3": {"300 K": 23000000000000.0, "600 K": 1.8e+16, "900 K": 2.4e+17}, "fermi_level_below_the_valence_band_top_eV": {"300 K": [-0.03, 0.04, 0.17, null], "600 K": [-0.14, -0.02, 0.15, 0.49], "900 K": [-0.28, -0.1, 0.11, 0.48]}, "conductivity_mass_in_electron_masses": {"300 K": [0.24, 0.3, 0.43, null], "600 K": [0.35, 0.37, 0.45, 0.66], "900 K": [0.42, 0.43, 0.48, 0.67]}, "seebeck_mass_in_electron_masses": {"300 K": [0.27, 0.33, 0.59, null], "600 K": [0.43, 0.46, 0.6, 0.77], "900 K": [0.55, 0.56, 0.63, 0.81]}, "highest_power_factor_over_relaxation_time_1e10_W_per_m_K2_s": {"300 K": 4.1, "600 K": 13, "900 K": 24}, "doping_at_that_power_factor_per_cm3": {"300 K": 1e+20, "600 K": 2e+20, "900 K": 3e+20}, "seebeck_coefficient_at_that_power_factor_microvolt_per_K": {"300 K": 77, "600 K": 112, "900 K": 129}, "with_a_coefficient_of_at_least_100_microvolt_per_K": {"highest_power_factor_over_relaxation_time_1e10_W_per_m_K2_s": {"300 K": 3.8}, "doping_at_that_power_factor_per_cm3": {"300 K": 5e+19}, "seebeck_coefficient_at_that_power_factor_microvolt_per_K": {"300 K": 100}}, "gap_of_these_bands_eV": 0.55}, "ground_state": {"method": "r²SCAN+rVV10", "program": "dft", "energy_above_hull_meV_per_atom": 17, "magnetic_order": "none"}, "notes_on_the_results": {"notes": ["The bands are r²SCAN's, corrected by a fit to HSE06's own levels at 49 k-points. Near the edges the fit misses a point that is left out of it by about 1 meV, on average.", "The bands have a gap of 0.55 eV, against a gap of 0.31 eV in r²SCAN with spin–orbit coupling.", "Within 0.3 eV of their top, the valence bands have maxima at Γ (one valley) and at Γ (one valley, 0.11 eV lower).", "The undoped crystal's own electrons and holes change the coefficient by 10 μV/K or more up to 10¹⁸ per cm³ at 900 K, and the second set's often at heavier doping and lower temperature too. Those values hang on the gap, and on giving electrons and holes the same relaxation time.", "A null Seebeck coefficient at one doping is where the Fermi level would lie over 0.5 eV beyond the gap, which wasn't calculated.", "The highest power factor is sought among the dopings of 10¹⁷ to 10²¹ per cm³ that give the coefficient the carriers' own sign, and leave the Fermi level within 0.5 eV of the gap. At 300 K its coefficient is under 100 μV/K in size, so the carriers' own conduction of heat would leave a poor thermoelectric."]}, "run_times": {"this_property": ["r²SCAN single point, 2 runs (4 atoms): 4 s (64 k-points) and 8 s (256 k-points) on 4 vCPUs (Intel Xeon 6975P-C).", "r²SCAN single point with band energies, 2 runs (4 atoms, 196 k-points): 5 s (bands at 3 k-points) and 24 s (bands at 98 k-points) on 4 vCPUs.", "r²SCAN+SOC single point with band energies, 3 runs (4 atoms, 196 k-points): from 20 s (bands at 8 k-points) to 29 s (bands at 35 k-points) on 4 vCPUs, summing to 76 s.", "r²SCAN+SOC single point with band energies, 2 runs (4 atoms, 196 k-points): 12 s (bands at 48 k-points) and 14 s (bands at 73 k-points) on 16 vCPUs (AMD EPYC).", "Gaussian-process model of a hybrid's correction to the bands, 3 runs: 1 to 2 s each on 4 vCPUs (AMD EPYC), summing to 5 s.", "HSE06+SOC single point with band energies, 2 runs (4 atoms, 49 k-points, light settings): 82 s (bands at 18 k-points) and 1.9 min (bands at 23 k-points) on 16 vCPUs (AMD EPYC).", "BoltzTraP2, band interpolation and Boltzmann transport (4 atoms, 12 bands, 142 irreducible k-points): 14 s on 4 vCPUs (AMD EPYC).", "BoltzTraP2, band interpolation and search for valleys (4 atoms, 12 bands, 142 irreducible k-points): 12 s on 4 vCPUs (AMD EPYC).", "Together these used 69 vCPU-minutes."]}}